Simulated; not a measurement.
{"formula": "Ti3Ni4Zn", "space_group": "R-3m", "property": "surface energy and work function", "of": {"face": "(0 1 -1 2)", "terminations": ["Ni, with 2 Ti at 0.80 Å beneath it as cut", "Ni, with TiZn at 0.82 Å beneath it as cut"]}, "method": {"name": "r²SCAN on a slab", "program": "dft", "known_error": "In our r²SCAN tests, work functions were 0.2 eV too low on average and up to 0.7 (37 faces of 16 crystals), and five elements' mean surface energies within 21% of measurement; compounds' are untested."}, "notes": ["The slab has no spin, so any moment that Ni would take up at the face is left out.", "The surface stress is rough: in our test on one face of a metal, it went from 0.8 to 1.9 N/m with the mesh and the thickness.", "The cut parts a slightly buckled plane of atoms, and a face that ends in the whole plane can have very different values.", "The cut breaks 29.7 Ti–Ni (2.49 to 2.66 Å), 13.2 Ni–Ni (2.79 to 2.99 Å), 9.9 Ni–Zn (2.59 to 2.72 Å), 9.9 Ti–Ti (3.03 Å) and 9.9 Ti–Zn (2.89 Å) bonds per nm², for the two new faces together.", "The slab's two sides differ, so its energy and stress are their means, and any pair of numbers is in the order of the terminations.", "The slab is bare and stoichiometric. A learned potential (PET-OMat) chose its cut and starting positions, from which r²SCAN relaxed it, with its middle held. A reconstruction may have been missed, and no other thickness was tried."], "structure": {"cell": {"a": 4.17, "c": 20.576}, "sites": [["Ti", "3a", 0, 0, 0], ["Ti", "6c", 0, 0, 0.2442], ["Ni", "6c", 0, 0, 0.1205], ["Ni", "6c", 0, 0, 0.3676], ["Zn", "3b", 0, 0, 0.5]], "relaxed_in": "r²SCAN", "starting_structure": "a calculated one from the Alexandria database", "slab": {"atoms": 24, "thickness_A": 10.2, "surface_cell": {"a": 4.17, "b": 7.27, "gamma": 90.0}}}, "values": {"mean_surface_energy_J_per_m2": 2.17, "work_function_eV": [3.67, 3.66], "mean_tensile_surface_stress_averaged_over_directions_N_per_m": 2.2, "outer_atoms_move_out_from_slab_middle_A": [{"Ni": -0.34}, {"Ni": -0.35}]}, "ground_state": {"method": "r²SCAN", "program": "dft", "energy_above_hull_meV_per_atom": 30, "magnetic_order": "none"}, "notes_on_the_results": {"notes": ["Another cut of this face gives 2.17 J/m², as the mean of its two sides."]}, "run_times": {"this_property": ["The learned potential PET-OMat, first guess at the structure, which DFT may not use (8 atoms): 12 s on 4 vCPUs (AMD EPYC).", "The learned potential PET-OMat, screening and relaxations of candidate slabs, 3 runs (at most 112 atoms): from 55 s (1 face) to 4.1 min (14 faces) on 16 vCPUs (AMD EPYC), summing to 6.1 min.", "r²SCAN relaxation in a fixed cell, 2 runs (cell with vacuum, 5 steps): 80 s (16 atoms, 81 k-points) and 2.7 min (32 atoms, 45 k-points) on 4 vCPUs (Intel Xeon).", "r²SCAN relaxation in a fixed cell, 4 runs (cell with vacuum): from 43 s (24 atoms, 45 k-points, 5 steps) to 2.1 min (48 atoms, 25 k-points, 5 steps) on 16 vCPUs, summing to 5.2 min.", "r²SCAN single point, 5 runs: from 42 s (16 atoms, 169 k-points, cell with vacuum) to 4.9 min (16 atoms, 1,040 k-points) on 4 vCPUs, summing to 10 min.", "r²SCAN single point, 7 runs: from 27 s (8 atoms, 2,080 k-points) to 2.8 min (48 atoms, 56 k-points, cell with vacuum) on 16 vCPUs (AMD EPYC), summing to 8.6 min.", "Together these used 6.3 vCPU-hours.", "These runs were for 6 cuts of its faces together."]}}